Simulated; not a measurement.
{"property": "core-level binding energies and their shifts (XPS)", "surface": "bare monoclinic HfO₂(-111)", "species": "SiH3(NiPr2) ((diisopropylamino)silane), adsorbed whole. Its Si is bonded to 1 O of the surface; its N is bonded to 1 Hf of the surface; 1 of its H is bonded to 1 Hf of the surface.", "structure_from": "r²SCAN+rVV10 in our DFT code relaxed it, after a search with a learned potential. It's the lowest structure found in which the adsorbate stays whole, but the search also met a lower product of a reaction. In that functional it lies at -1.37 eV from the clean slab and the free adsorbate.", "series": ["Core levels after adsorption of the monoaminosilanes on bare monoclinic HfO₂(-111), changing the amino group", "Core levels after adsorption of SiH3(NiPr2) on bare oxides, changing the oxide", "Core levels after adsorption of SiH3(NiPr2) on monoclinic HfO₂(-111), changing how the surface is ended"], "slab": "The slab was cut from the bulk crystal, with 3 trilayers, of which the lowest is held. Its back is bare and relaxed. Here its cell has 72 O, 36 Hf, Si, 17 H, 6 C and N in all, on 1.31 nm², which makes 0.76 of the added species per nm².", "definition": "A binding energy is the energy that takes one electron out of that atom's core shell, with the other electrons relaxed and the nuclei held, as in the main line of an X-ray photoelectron spectrum (XPS). It counts from the clean face's vacuum level, with the substrate's own lines held where they are on the clean face, as spectra are aligned in practice. A measured spectrum counts from the sample's Fermi level, and so lies several eV lower, so it's the distances between the lines here, the substrate's included, that compare with one. A shift is this line less the other, so that a positive one is a higher binding energy. Its initial-state part is the change in the depth of the shell's Kohn–Sham level without a hole, and its final-state part is the rest, which is negative where the hole is better screened. Satellites, multiplets and vibrations are left out.", "method": "Plane-wave PAW DFT in VASP 6.6.1, in r²SCAN, HSE06 and PBEsol, all on that one structure, with a cutoff of 450 eV, real-space projectors, Gaussian smearing of 0.05 eV, the Γ point, and the Coulomb kernel cut off across the vacuum. The PAW files are O, Hf_sv_GW, Si_GW, H, C and N_GW. Each energy is the difference of two self-consistent total energies, with and without the hole (ΔSCF). The hole is spherical and has no spin, and the rest of the core is frozen. The runs have no spin. The electron leaves the slab. Our own classical correction turns the thin slab, with a hole in every cell, into a thick solid with one hole. It treats the hole as a charge in a layered dielectric (after Komsa and Pasquarello, Phys. Rev. Lett. 110, 095505, 2013), whose permittivity is the slab's own answer to a field in r²SCAN. With a hole the bands' fillings are held, with few or no empty bands, so VASP's warnings of too few bands and of their order are expected. The energy is minimised until a step gains under 3 meV, or for at most 16 steps (twice, if those still gain over 30), in PBEsol from the ground state's orbitals, and then in each other functional from the last one's. That aims at the state which grows out of the ground state, though where the hole pulls an empty level down, electrons can drift into it. Charges are Bader's, from critic2, and count the hole's own. They're only a rough guide to a shift, since a hole makes its atom's basin swell, and the border between two atoms of one element moves easily. So a species' gain of Bader electrons overstates what the hole draws from the slab, most of all where its atom is bonded to the surface. A bond here is a distance within about 0.4 Å of the sum of two covalent radii.", "scale": "The calculation gives only differences, so each functional is made to match one measured line of each element, which no shift depends on: Si 2p3/2 at 107.1 eV in SiH4 gas (our estimate from the 107.3 eV that Ozaki et al., 2016 give for Si 2p, which we take for the doublet's centre); N 1s at 405.52 eV in NH3 gas (as given by Jana and Herbert, 2023); C 1s at 290.84 eV in CH4 gas (as given by Wang and Chong, 2025); Hf 4f7/2 at 14.2 eV from the Fermi level in hafnium (as given by the X-Ray Data Booklet), with HSE06 made to match r²SCAN on HfCl4 gas instead; O 1s at 539.9 eV in H2O gas (as given by Ozaki et al., 2016). ", "known_errors": "Our lab check was on OH, water and small molecules on oxides, half of them on TiO₂. r²SCAN missed 14 measured shifts between two lines of one element in one sample by 0.30 eV on average, or 11% of their mean size (HSE06 by 0.31 eV and PBEsol by 0.29 eV), and by 1.1 at most, and had the right sign in 14 of the 14 of 0.2 eV or more. It missed 4 distances between lines of unlike elements by 0.34 eV on average, or 0.16% (HSE06 by 0.26 eV and PBEsol by 0.53 eV), and by 0.5 at most. That met our own marks. It had no case like this one, with such a species on this sort of substrate, so these values' errors may be larger. A transition metal's own line in a compound is less sure: r²SCAN missed 6 measured shifts of Ti, Cr, Fe and Co between gases by 0.45 eV on average, or 18% (HSE06 by 0.30 eV). The scale of Hf is set in a metallic crystal, and carries over to other materials less well. On such scales r²SCAN's binding energies of gases were off from measurements by -0.1 to +0.1 eV for Sn, -1.2 to -0.3 eV for Ti, -1.1 to -0.3 eV for Cr, +0.3 to +0.4 eV for Fe and +0.2 to +0.9 eV for Co (at most 0.3%), and no other element was tested. A distance between such a line and another element's has that error too, and shifts between like compounds should be surer. On the molecules by which we chose the PAW files, r²SCAN's shifts differed on average from those of all-electron PySCF, whose whole core relaxes, by 0.18 eV for Si (7%; 6 molecules; 0.11 eV in the final-state part alone), 0.04 eV for N (1%; 8 molecules; 0.02 eV in the final-state part alone), 0.05 eV for C (1%; 10 molecules; 0.03 eV in the final-state part alone), 0.04 eV for Hf (2%; 3 molecules; 0.25 eV in the final-state part alone) and 0.03 eV for O (2%; 8 molecules; 0.05 eV in the final-state part alone). In tests on a few insulators and semiconductors, a line moved by 0.03 eV on average and 0.16 at most with the holes twice as far apart, at the same coverage (21 holes, in PBEsol); by 0.03 eV on average and 0.10 at most with a thicker slab (9 holes, in PBEsol); by 0.01 eV on average and 0.08 at most with a finer k-mesh (15 holes, in PBEsol); by 0.03 eV on average and 0.13 at most with a cutoff of 600 eV and exact projectors (9 holes, in r²SCAN). Between our thin slabs of one compound, the distance of the substrate's own lines from each other varies by up to about 0.4 eV (0.7 in SrTiO₃). No shift of a surface species from a free molecule was checked against measurements, and such a one also has the error of the face's vacuum level. The lines are for this coverage, and include the field of the species in the other cells. In three PBEsol tests outside metals, a quarter of the coverage moved a line by 0.14 to 0.37 eV, or 14 to 27% of the species' change to the vacuum level. A line also depends on its structure: bonds 0.02 Å shorter moved one molecule's Hf 4f by 0.22 eV.", "substrate": {"about": "Its own lines are of a hole on one atom near the clean slab's middle, which is only 4 Å under its outermost atoms, moved by their initial-state shifts to the mean of that element's atoms there.", "binding_energy_eV": {"Hf 4f7/2": {"r²SCAN": 21.57, "HSE06": 21.54, "PBEsol": 21.24}, "O 1s": {"r²SCAN": 535.48, "HSE06": 535.48, "PBEsol": 535.65}}, "standard_deviation_of_those_atoms'_levels_in_r²SCAN_eV": {"Hf": 0.1, "O": 0.33}, "electronic_permittivity_in_the_slab's_middle_in_r²SCAN": 4.5, "change_of_the_vacuum_level_from_the_clean_face's_in_r²SCAN_eV": -0.3}, "lines": [{"line": "Si 2p3/2", "atom": "Si1", "which_is": "Si in SiH3(NiPr2), bonded to 3 H and N, and to O of the surface", "atoms_like_it_with_itself": 1, "bond_lengths_ang": {"H": [1.49, 1.52, 1.59], "N": [1.86], "surface O": [1.78]}, "height_over_the_clean_face's_outermost_heavy_atom_ang": 1.5, "binding_energy_eV": {"r²SCAN": 105.72, "HSE06": 105.78, "PBEsol": 105.64}, "shifts": [{"from": "free SiH3(NiPr2)'s Si bonded to 3 H and N", "eV": {"r²SCAN": -0.69, "HSE06": -0.66, "PBEsol": -0.74}, "initial-state_part_in_r²SCAN_eV": 0.78, "final-state_part_in_r²SCAN_eV": -1.47}], "in_r²SCAN": {"bader_charge_without_and_with_the_hole_e": [2.83, 2.22], "species'_gain_of_bader_electrons_with_the_hole": 0.29, "correction_for_the_hole's_images_already_included_eV": 2.63}}, {"line": "N 1s", "atom": "N2", "which_is": "N in SiH3(NiPr2), bonded to 2 C and Si, and to Hf of the surface", "atoms_like_it_with_itself": 1, "bond_lengths_ang": {"C": [1.5, 1.51], "Si": [1.86], "surface Hf": [2.49]}, "height_over_the_clean_face's_outermost_heavy_atom_ang": 1.6, "binding_energy_eV": {"r²SCAN": 403.29, "HSE06": 403.38, "PBEsol": 403.47}, "shifts": [{"from": "free SiH3(NiPr2)'s N bonded to 2 C and Si", "eV": {"r²SCAN": -0.35, "HSE06": -0.28, "PBEsol": -0.33}, "initial-state_part_in_r²SCAN_eV": 1.15, "final-state_part_in_r²SCAN_eV": -1.5}], "in_r²SCAN": {"bader_charge_without_and_with_the_hole_e": [-1.42, -1.28], "species'_gain_of_bader_electrons_with_the_hole": 0.2, "correction_for_the_hole's_images_already_included_eV": 2.68}}, {"line": "C 1s", "atom": "C3", "which_is": "C in SiH3(NiPr2), bonded to H, N and 2 C", "atoms_like_it_with_itself": 2, "bond_lengths_ang": {"H": [1.09], "N": [1.5], "C": [1.53, 1.54]}, "height_over_the_clean_face's_outermost_heavy_atom_ang": 2.2, "binding_energy_eV": {"r²SCAN": 290.62, "HSE06": 290.69, "PBEsol": 290.69}, "shifts": [{"from": "free SiH3(NiPr2)'s C bonded to H, N and 2 C", "eV": {"r²SCAN": -0.73, "HSE06": -0.72, "PBEsol": -0.74}, "initial-state_part_in_r²SCAN_eV": 0.43, "final-state_part_in_r²SCAN_eV": -1.16}], "in_r²SCAN": {"bader_charge_without_and_with_the_hole_e": [0.38, -0.71], "species'_gain_of_bader_electrons_with_the_hole": 0.15, "range_of_the_like_atoms'_initial-state_shifts_from_this_one_eV": [0.0, 0.11], "correction_for_the_hole's_images_already_included_eV": 2.76}}, {"line": "C 1s", "atom": "C4", "which_is": "C in SiH3(NiPr2), bonded to 3 H and C", "atoms_like_it_with_itself": 2, "bond_lengths_ang": {"H": [1.09, 1.09, 1.09], "C": [1.53]}, "height_over_the_clean_face's_outermost_heavy_atom_ang": 3.8, "binding_energy_eV": {"r²SCAN": 289.7, "HSE06": 289.72, "PBEsol": 289.72}, "shifts": [{"from": "free SiH3(NiPr2)'s C bonded to 3 H and C", "eV": {"r²SCAN": -0.61, "HSE06": -0.6, "PBEsol": -0.62}, "initial-state_part_in_r²SCAN_eV": 0.38, "final-state_part_in_r²SCAN_eV": -0.99}], "in_r²SCAN": {"bader_charge_without_and_with_the_hole_e": [0.03, -1.1], "species'_gain_of_bader_electrons_with_the_hole": 0.14, "correction_for_the_hole's_images_already_included_eV": 2.94}}, {"line": "C 1s", "atom": "C5", "which_is": "C in SiH3(NiPr2), bonded to 3 H and C", "atoms_like_it_with_itself": 2, "bond_lengths_ang": {"H": [1.09, 1.09, 1.1], "C": [1.53]}, "height_over_the_clean_face's_outermost_heavy_atom_ang": 2.1, "binding_energy_eV": {"r²SCAN": 289.97, "HSE06": 290.0, "PBEsol": 289.95}, "shifts": [{"from": "free SiH3(NiPr2)'s C bonded to 3 H and C", "eV": {"r²SCAN": -0.33, "HSE06": -0.31, "PBEsol": -0.38}, "initial-state_part_in_r²SCAN_eV": 0.81, "final-state_part_in_r²SCAN_eV": -1.14}], "in_r²SCAN": {"bader_charge_without_and_with_the_hole_e": [-0.01, -1.1], "species'_gain_of_bader_electrons_with_the_hole": 0.11, "range_of_the_like_atoms'_initial-state_shifts_from_this_one_eV": [0.0, 0.06], "correction_for_the_hole's_images_already_included_eV": 2.74}}, {"line": "Hf 4f7/2", "atom": "Hf6", "which_is": "surface Hf bonded to 6 O, and to N of the species", "atoms_like_it_with_itself": 1, "bond_lengths_ang": {"O": [2.03, 2.09, 2.13, 2.19, 2.19, 2.3], "species N": [2.49]}, "height_over_the_clean_face's_outermost_heavy_atom_ang": -0.8, "binding_energy_eV": {"r²SCAN": 21.53, "HSE06": 21.52, "PBEsol": 21.19}, "shifts": [{"from": "the substrate's own line", "eV": {"r²SCAN": -0.04, "HSE06": -0.01, "PBEsol": -0.05}, "initial-state_part_in_r²SCAN_eV": -0.02, "final-state_part_in_r²SCAN_eV": -0.02}], "in_r²SCAN": {"bader_charge_without_and_with_the_hole_e": [2.64, 2.74], "correction_for_the_hole's_images_already_included_eV": 2.4}}, {"line": "O 1s", "atom": "O7", "which_is": "surface O bonded to 2 Hf, and to Si of the species", "atoms_like_it_with_itself": 1, "bond_lengths_ang": {"Hf": [2.06, 2.13], "species Si": [1.78]}, "height_over_the_clean_face's_outermost_heavy_atom_ang": 0.0, "binding_energy_eV": {"r²SCAN": 535.2, "HSE06": 535.17, "PBEsol": 535.36}, "shifts": [{"from": "the substrate's own line", "eV": {"r²SCAN": -0.29, "HSE06": -0.32, "PBEsol": -0.29}, "initial-state_part_in_r²SCAN_eV": -0.62, "final-state_part_in_r²SCAN_eV": 0.33}], "in_r²SCAN": {"bader_charge_without_and_with_the_hole_e": [-1.42, -0.86], "correction_for_the_hole's_images_already_included_eV": 2.44}}, {"line": "Hf 4f7/2", "atom": "Hf8", "which_is": "surface Hf bonded to 6 O and H", "atoms_like_it_with_itself": 1, "bond_lengths_ang": {"O": [2.09, 2.1, 2.12, 2.13, 2.14, 2.15], "H": [2.16]}, "height_over_the_clean_face's_outermost_heavy_atom_ang": -1.4, "binding_energy_eV": {"r²SCAN": 21.55, "HSE06": 21.55, "PBEsol": 21.21}, "shifts": [{"from": "the substrate's own line", "eV": {"r²SCAN": -0.01, "HSE06": 0.01, "PBEsol": -0.03}, "initial-state_part_in_r²SCAN_eV": 0.03, "final-state_part_in_r²SCAN_eV": -0.04}], "in_r²SCAN": {"bader_charge_without_and_with_the_hole_e": [2.6, 2.7], "correction_for_the_hole's_images_already_included_eV": 2.33}}], "agreement_of_the_functionals": {"shifts_whose_sign_they_agree_on": 6, "shifts_whose_sign_they_disagree_on": 0, "other_shifts_within_0.1_eV_of_zero_in_one_or_more": 2, "their_mean_span": "0.05 eV, or 12% of the shifts' mean size"}, "clean_face's_top_atoms'_binding_energies_in_r²SCAN_eV": ["O bonded to 2 Hf, 0.0 Å deep: 534.35", "Hf bonded to 6 O, 1.4 Å deep: 21.67", "O bonded to 3 Hf, 0.5 Å deep: 535.17", "Hf bonded to 7 O, 1.4 Å deep: 21.33", "O bonded to 4 Hf, 2.2 Å deep: 535.37", "O bonded to 3 Hf, 1.0 Å deep: 535.04", "O bonded to 3 Hf, 2.5 Å deep: 535.28"], "structure": {"about": "In Å, with z along the outward normal. The atoms with lines are numbered, and the rest of the species and the slab's nearest atoms follow.", "cell_ang": [[11.87, 0.0, 0.0], [-4.945, 11.033, 0.0], [0.0, 0.0, 24.0]], "atoms": ["Si1 0.00 0.00 0.00", "N2 -1.85 0.21 0.14", "C3 -2.36 1.48 0.76", "C4 -2.36 1.53 2.29", "C5 -4.05 -0.90 0.67", "Hf6 -2.14 -0.15 -2.31", "O7 -0.39 -0.97 -1.44", "Hf8 1.11 1.95 -2.84", "H 0.28 0.99 1.12", "H 0.84 0.98 -0.93", "H 0.77 -1.12 0.61", "C -2.52 -1.03 0.67", "C -2.02 -1.57 2.02", "C -1.60 2.71 0.25", "H -4.41 -0.31 1.52", "H -4.42 -0.40 -0.23", "H -4.50 -1.89 0.73", "H -2.27 -1.81 -0.06", "H -2.36 -0.98 2.87", "H -0.93 -1.62 2.04", "H -2.40 -2.58 2.14", "H -3.39 1.57 0.42", "H -1.38 1.31 2.70", "H -3.10 0.87 2.74", "H -2.63 2.55 2.59", "H -2.29 3.54 0.05", "H -0.87 3.08 0.97", "H -1.00 2.48 -0.63", "O -0.90 1.41 -2.69", "Hf 0.57 -1.95 -2.98", "O -1.18 -1.11 -3.88", "O 1.55 -0.02 -3.42", "O 2.31 3.54 -3.59", "O 0.00 3.73 -2.52", "O 3.08 1.57 -2.08", "O 0.74 1.91 -4.96", "O -3.91 -0.13 -3.60", "O -3.27 1.71 -1.97", "O -3.27 -2.14 -2.04", "Hf -2.04 3.22 -2.64", "O -2.64 5.30 -2.01", "O -0.64 -3.56 -2.49", "O 2.39 -2.02 -1.93", "O 5.61 0.09 -2.62", "Hf -5.14 -1.71 -2.91", "Hf 1.89 0.09 -5.50", "Hf 2.04 3.52 -5.73", "Hf 4.19 3.45 -2.38", "Hf 1.18 5.42 -2.88", "Hf 3.59 -0.47 -2.63", "Hf -2.68 -4.15 -2.63", "O 5.72 2.60 -1.47"]}, "run_times": ["the ground state of a slab in VASP, in PBEsol and then r²SCAN and then HSE06, with its answer to a field (133 atoms): 3,958 s on 16 vCPUs (AMD EPYC).", "a core hole of a slab in VASP, in PBEsol and then r²SCAN and then HSE06, 8 runs (133 atoms): 1,761 to 3,205 s each on 16 vCPUs (AMD EPYC, Intel Xeon)."]}